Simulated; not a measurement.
{"formula": "Mg4Sc3Si8O24", "space_group": "P2", "property": "orbital make-up of the electronic states", "method": {"name": "r²SCAN, with Löwdin's projections of the states", "program": "our DFT code", "known_error": "In our tests on 61 crystals, our DFT code and VASP agreed within 0.05 eV on a centre and 1 point on a share nine times in ten, but another choice of orbitals often changes a share by 10 to 60% of itself, and typically moves a centre by 0.1 eV, or by 0.3 for an early metal's d and 0.7 for a metal's p."}, "notes": ["Our DFT code projects the states on free atoms' orbitals, made orthogonal by Löwdin's method, and our own script averages over energy, so counts and shares are approximate.", "A shell's centre is the mean energy of the middle 80% of its filled states, over all its element's atoms, and its marks are the means around their 10% and 90% points. Its count includes its share of the bonds, so a formally empty shell has one too.", "Energies are from the Fermi level, and states are counted down to −12 eV. A shell may have gaps between its marks, so its centre is a mean and needn't be a level. Weight in a distant band can pull a mark far out, and the centre too.", "Densities of states are of both spins, and are converged to about 5%, except beside narrow peaks and in dips. Those at the Fermi level are averaged over about 0.1 eV, so beside a steep edge they take in its tail.", "The rest of the states lies in shells that aren't named, such as most elements' outer s, or in no orbital, as between the atoms. Most metals' empty p shells aren't projected on, so their neighbours' counts and shares take in part of that weight.", "The d shell of Sc is wide enough to take in part of the neighbours' states, so its weight in the filled states and at the Fermi level can be too high.", "The remaining notes are on the crystal's structure and ground state.", "Without a U, r²SCAN can turn an insulating oxide or halide with moments into a metal.", "r²SCAN can give a metal moments that are too large, or that the real one lacks, and can choose the wrong order."], "caution": "Some of these results are doubtful; see the notes after them.", "structure": {"cell": {"a": 5.381, "b": 8.882, "c": 9.347, "beta": 90.52}, "sites": [["Mg", "1a", 0, 0, 0], ["Mg", "1a", 0, 0.3635, 0], ["Mg", "1b", 0, 0.876, 0.5], ["Mg", "1c", 0.5, 0.8363, 0], ["Sc", "1b", 0, 0.4865, 0.5], ["Sc", "1c", 0.5, 0.1947, 0], ["Sc", "1d", 0.5, 0.6894, 0.5], ["Si", "2e", 0.1668, 0.1893, 0.7094], ["Si", "2e", 0.1773, 0.6949, 0.7968], ["Si", "2e", 0.3173, 0.518, 0.204], ["Si", "2e", 0.3332, 0.0117, 0.2946], ["O", "2e", 0.0473, 0.5862, 0.1445], ["O", "2e", 0.0653, 0.0828, 0.3505], ["O", "2e", 0.1473, 0.3551, 0.6489], ["O", "2e", 0.154, 0.1881, 0.8845], ["O", "2e", 0.1622, 0.7015, 0.623], ["O", "2e", 0.1829, 0.8509, 0.8804], ["O", "2e", 0.3195, 0.5235, 0.375], ["O", "2e", 0.3184, 0.362, 0.1176], ["O", "2e", 0.3182, 0.8543, 0.379], ["O", "2e", 0.3287, 0.0024, 0.1202], ["O", "2e", 0.4206, 0.105, 0.6572], ["O", "2e", 0.4523, 0.6268, 0.8506]], "relaxed_in": "r²SCAN", "starting_structure": "a calculated one from the Alexandria database"}, "values": {"filled_shells": {"Sc 3d": {"electrons_per_atom": 1.3, "centre_eV": -6.69, "lower_mark_eV": -10.2, "upper_mark_eV": 0.0}, "Si 3p": {"electrons_per_atom": 0.8, "centre_eV": -9.65, "lower_mark_eV": -11.3, "upper_mark_eV": -7.3}, "O 2p": {"electrons_per_atom": 4.9, "centre_eV": -7.97, "lower_mark_eV": -10.4, "upper_mark_eV": -6.2}}, "states_at_the_fermi_level_per_eV_per_atom": 0.19, "mean_states_per_eV_per_atom_in_ranges_from_the_fermi_level": {"−1.5 to 0 eV": 0.017, "−0.3 to 0 eV": 0.087, "0 to 0.3 eV": 0.1, "0 to 1.5 eV": 0.3}, "shares_at_the_fermi_level_percent": {"Sc 3d": 87, "O 2p": 6, "Si 3p": 1, "the rest": 6}, "states_at_the_fermi_level_per_eV_per_atom_of_its_element": {"Sc 3d": 2.09, "Si 3p": 0.012, "O 2p": 0.018}}, "ground_state": {"method": "r²SCAN", "program": "our DFT code", "energy_above_hull_meV_per_atom": 79, "magnetic_order": "ferrimagnetic", "kind_of_order_is_decided_in_this_method": false}, "notes_on_the_results": {"notes": ["What a shell has below the lowest energy that is counted, as in the 2s bands of N, O and F, is left out, so its count can be short. That limit may run through a band here, so the marks and centres of Si 3p and O 2p may depend on it.", "Within 1.5 eV of the Fermi level the density of states, per eV and atom and averaged over about 0.1 eV, is highest (0.53) at +0.95 eV. It stays above half of that from +0.58 to +1.38 eV. Unaveraged, it is under 0.002, as in a gap or a very light band, from about −5.63 to −0.18 eV.", "The remaining notes are on the crystal's structure and ground state.", "The magnetic order is undecided, since the lowest states are too close to rank with confidence.", "The ground state's Fermi level lies about 0.2 eV above a gap of about 5.5 eV, with 1 electron between them for every 39 atoms. A functional without exact exchange, or a high symmetry, can spread out a carrier that the real crystal traps."]}, "run_times": {"this_property": ["Our DFT code, r²SCAN single point with density of states (39 atoms, 112 k-points, 672-point k-mesh for the density of states, spin-polarised): 16 min on 16 vCPUs (AMD EPYC)."]}}